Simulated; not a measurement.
{"subject": "a clean grain boundary", "material": "Zr (hcp)", "boundary": "(31-41) twin boundary", "method": "Plane-wave PAW DFT in our DFT code, at 0 K, without vibrations or spin–orbit coupling. The cell is a periodic bicrystal of 68 atoms, with two equivalent boundaries about 13 Å apart. r²SCAN relaxed its atoms (to 0.01 eV/Å, from a shaken start in place of the program's test for saddles) and its third vector, with the other two held at r²SCAN's bulk lattice. The boundary's energy is the bicrystal's excess over the perfect crystal, on the same k-points in the plane. The work of separation is the energy to part one boundary into two faces in the same repeat, so it has no plastic work and no larger reconstruction. The faces are as the cut leaves them, and may keep part of the boundary. r²SCAN relaxed the faces on a coarser mesh, and their energy is on the bicrystal's. The values in PBEsol and RPBE are single points on r²SCAN's structures, scaled evenly to each method's own bulk volume. The bicrystal's mesh has 56 k-points, a Gaussian smearing of 0.15 eV is extrapolated to none, and the smooth cutoff's middle is 450 eV in r²SCAN, 450 eV in PBEsol and 450 eV in RPBE. The search for lower electronic states was on for these energies.", "search": "Potentials only proposed the structures. 1,084 trials, many with annealing, varied the grains' slide and the boundary's number of atoms, in repeats of up to 2 coincidence cells. Most ran on the learned potential NEP89, and the learned potential PET-MAD ranked the best. The first two searches, which were independent, ended on the same energy. r²SCAN relaxed 2 candidates, and this is the lowest that ended soundly, or the simplest within 0.003 J/m² plus 0.7% of it. The cut is the weakest that the potential found among 52 flat and wavy ones, with the two weakest compared in r²SCAN.", "lab_check": "This sort missed its lab check, of clean boundaries in metals. The median of three of our higher-energy boundaries stood for a polycrystal. The energies were measured hot, and ours are at 0 K. Works of separation are unchecked.", "our_tests": "These are of samples from all our crystals. Of 62 boundaries searched again, about three times as long and from other seeds, 4 fell by 3 to 5% in energy and no other by over 1%. In 30, grains 1.7 times as thick changed the energy by 1.3% on average (at most 6.5%), and the excess volume by 0.03 Å (10% of its mean). Relaxing 13 again, with no symmetry and the program's own tolerances and test for saddles, left 12 within 0.5%, while one grain of the other transformed. On six, VASP's r²SCAN was within 3% of our DFT code's in the work of separation, and in the energy within 4%, or 0.003 J/m² for a twin of 0.02.", "doubts": ["In our r²SCAN single points the ω phase lies about 15 meV an atom below hcp, so an ω-like core would be favoured.", "Some of these results are doubtful; see the notes after them."], "geometry": {"relation": "The upper grain is the lower one turned by 180° about the boundary's normal.", "disorientation_deg": 33, "lower_grain's_directions": {"x": "[-12-1-3]"}, "r²SCAN_lattice_constants_A": [3.245, 3.245, 5.154], "in_series": ["twins by 180° about the boundary's normal"]}, "boundary_energy_J_m2": {"r²SCAN": 0.504, "PBEsol": 0.499, "RPBE": 0.524}, "work_of_separation_J_m2": {"r²SCAN": 3.1, "PBEsol": 3.24, "RPBE": 2.63}, "agreement": "The methods agree on the sign of the boundary's energy, and span 5% of r²SCAN's value. The methods agree on the sign of the work of separation, and span 20% of r²SCAN's value.", "r²SCAN_plain_faces": {"about": "r²SCAN relaxed the perfect crystal's slab, 14 Å thick or more and in its smallest repeat, at the flat cut on this plane that the potential found weakest. Where the grains' planes differ, it's the mean of their two slabs. The work to those faces is the work of that cleaving less the boundary's energy.", "work_of_cleaving_the_perfect_crystal_J_m2": 3.6, "work_of_separation_to_those_faces_J_m2": 3.09}, "r²SCAN_form": {"about": "A bond joins atoms within 3.9 Å. An atom is disturbed if its nearest shells, of twelve or more atoms, lie, as a root mean square, over a tenth of the shortest bond from their places in either grain. A hole's radius is the distance from its middle to the nearest nucleus. Counts are for one boundary.", "excess_volume_A3_per_A2": 0.09, "repeat_in_coincidence_cells": 1, "repeat's_area_A2": 61.0, "the_boundary's_plane_is": "a glide plane", "disturbed_atoms_per_nm2": 32.8, "net_bonds_missing_per_nm2": -1.6, "bonds_cut_in_separation_per_nm2": 39.4, "shortest_distances_A": {"bicrystal": {"Zr–Zr": 2.73}, "bulk": {"Zr–Zr": 3.19}}, "roomiest_hole's_radius_A": {"bicrystal": 2.27, "bulk": 2.27}}, "r²SCAN_sites": {"about": "The 12 most disturbed of the boundary's unlike sites, and then the bulk's.", "columns": ["element", "height_over_the_boundary_A", "in_each_repeat", "bonds", "shortest_bond_A", "mean_bond_A", "voronoi_volume_A3"], "rows": [["Zr", 0.42, 2, 10, 2.83, 3.1, 22.5], ["Zr", 0.67, 2, 12, 2.73, 3.26, 23.5], ["Zr", 1.89, 2, 12, 2.73, 3.25, 23.0], ["Zr", 0.5, 2, 14, 3.12, 3.39, 25.2], ["Zr", 1.53, 2, 12, 2.96, 3.28, 24.4], ["Zr", 2.16, 2, 13, 2.83, 3.31, 23.9], ["Zr", 2.31, 2, 12, 3.02, 3.29, 24.6], ["Zr", 3.15, 2, 12, 3.04, 3.26, 23.8], ["Zr", 3.25, 2, 12, 2.96, 3.24, 23.5], ["Zr", 4.11, 2, 12, 2.98, 3.21, 22.9], ["Zr", 3.73, 2, 12, 3.12, 3.23, 23.8], ["Zr", 4.69, 2, 12, 3.01, 3.22, 23.5], ["Zr", "bulk", null, 12, 3.19, 3.22, 23.5]]}, "r²SCAN_other_forms": [{"repeat_in_coincidence_cells": 1, "boundary_energy_J_m2": 0.529, "excess_volume_A3_per_A2": 0.04}], "r²SCAN_structure": {"about": "The relaxed bicrystal, in Cartesian Å. One boundary lies at z = 13.19, and the other at about 0.", "cell": [[6.091, 0.0, 0.0], [-0.039, 10.014, 0.0], [0.0, 0.0, 26.377]], "atoms": ["Zr 2.71 1.44 0.42", "Zr 4.11 4.23 0.50", "Zr 2.85 7.13 0.67", "Zr 4.69 9.27 1.53", "Zr 0.04 6.20 1.89", "Zr 0.33 2.42 2.16", "Zr 1.61 9.34 2.31", "Zr 2.27 4.54 3.15", "Zr 3.53 1.65 3.25", "Zr 3.74 7.27 3.73", "Zr 5.28 4.41 4.11", "Zr 5.64 9.92 4.62", "Zr 0.78 7.03 4.69", "Zr 1.29 2.45 5.34", "Zr 2.60 9.59 5.53", "Zr 3.00 5.22 6.10", "Zr 4.32 2.28 6.28", "Zr 4.78 7.74 6.91", "Zr 0.01 4.79 7.09", "Zr 0.40 0.43 7.66", "Zr 1.71 7.57 7.85", "Zr 2.22 2.98 8.50", "Zr 3.45 0.09 8.57", "Zr 3.82 5.60 9.08", "Zr 5.35 2.74 9.46", "Zr 5.56 8.37 9.94", "Zr 0.74 5.47 10.04", "Zr 1.40 0.68 10.87", "Zr 2.68 7.59 11.03", "Zr 2.97 3.81 11.30", "Zr 4.41 0.74 11.65", "Zr 0.16 2.89 12.52", "Zr 4.98 5.79 12.69", "Zr 0.30 8.57 12.77", "Zr 3.34 8.57 13.60", "Zr 1.94 5.79 13.69", "Zr 3.20 2.89 13.86", "Zr 1.36 0.74 14.72", "Zr 6.01 3.81 15.08", "Zr 5.72 7.59 15.35", "Zr 4.44 0.68 15.50", "Zr 3.78 5.47 16.34", "Zr 2.52 8.37 16.44", "Zr 2.31 2.74 16.92", "Zr 0.77 5.60 17.30", "Zr 0.41 0.09 17.81", "Zr 5.27 2.98 17.88", "Zr 4.76 7.57 18.53", "Zr 3.45 0.43 18.72", "Zr 3.05 4.79 19.29", "Zr 1.73 7.74 19.47", "Zr 1.27 2.28 20.10", "Zr 6.04 5.22 20.27", "Zr 5.65 9.59 20.85", "Zr 4.34 2.45 21.04", "Zr 3.83 7.03 21.69", "Zr 2.60 9.92 21.76", "Zr 2.23 4.41 22.26", "Zr 0.70 7.27 22.65", "Zr 0.49 1.65 23.13", "Zr 5.32 4.54 23.23", "Zr 4.66 9.34 24.06", "Zr 3.38 2.42 24.22", "Zr 3.08 6.20 24.48", "Zr 1.64 9.27 24.84", "Zr 5.89 7.13 25.71", "Zr 1.07 4.23 25.88", "Zr 5.76 1.44 25.96"]}, "notes_on_the_results": {"doubts": ["Few or none of the search's random starts led straight to this form, so a lower one may well exist.", "The grains are distorted even in their middles (an atom's neighbours lie up to 0.17 Å from their places), so the two boundaries interact. ", "Its other forms may differ from it only in their grains' thickness.", "59% of the cell's atoms fit neither grain, so this is a wide layer, perhaps of another phase, whose energy needn't be a sharp boundary's and may depend on the cell.", "In r²SCAN and RPBE the cleaved cell is spin-polarised."]}, "run_times": ["search for the boundary's low forms, on the learned potential NEP89 (in LAMMPS) and the learned potential PET-MAD, 2 runs: 286 to 294 s each on 16 vCPUs (AMD EPYC).", "r²SCAN relaxation of the bulk, in our DFT code (2 atoms): 30 s on 16 vCPUs (AMD EPYC).", "r²SCAN relaxation of one form of the boundary, with single points of it and of the perfect crystal, in our DFT code, 2 runs (68 atoms): 209 to 281 s each on 16 vCPUs (AMD EPYC).", "r²SCAN single points of the bicrystal and the perfect crystal, in our DFT code, 2 runs (68 atoms): 503 to 864 s each on 16 vCPUs (AMD EPYC).", "search for the weakest cut, on the learned potential PET-MAD (68 atoms): 37 s on 16 vCPUs (Intel Xeon).", "r²SCAN relaxation and single point of the cleaved cell, in our DFT code, 3 runs (38 to 68 atoms): 2,267 to 4,826 s each on 16 vCPUs (AMD EPYC).", "PBEsol relaxation of the bulk, in our DFT code (2 atoms): 18 s on 16 vCPUs (AMD EPYC).", "PBEsol single points of the bicrystal and the perfect crystal, in our DFT code (68 atoms): 228 s on 16 vCPUs (AMD EPYC).", "PBEsol single point of the cleaved cell, in our DFT code (68 atoms): 403 s on 16 vCPUs (AMD EPYC).", "RPBE relaxation of the bulk, in our DFT code (2 atoms): 19 s on 16 vCPUs (AMD EPYC).", "RPBE single points of the bicrystal and the perfect crystal, in our DFT code (68 atoms): 313 s on 16 vCPUs (AMD EPYC).", "RPBE single point of the cleaved cell, in our DFT code (68 atoms): 830 s on 16 vCPUs (AMD EPYC).", "search for the perfect crystal's weakest flat cut, on the learned potential PET-MAD (38 atoms): 21 s on 8 vCPUs (AMD EPYC)."]}